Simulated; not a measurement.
{"formula": "ThIr5", "space_group": "P6/mmm", "property": "plasma frequency and Fermi velocity", "method": {"name": "r²SCAN", "program": "The DFT code and BoltzTraP2 26.3.1", "known_error": "In our tests on 28 metals, its plasma frequencies missed the measured ones by 13% in the median and were mostly too high, most of all in the magnets Fe and FeSn, at 1.7 and 2.6 times the measured."}, "notes": ["BoltzTraP2 interpolated the bands from 2508 irreducible k-points. The sums over the Fermi surface are at 300 K, without spin–orbit coupling. The plasma frequency is Drude's, unscreened. All electrons are taken to have one mean free path λ, which isn't calculated. Correlations that make electrons heavier are left out."], "structure": {"cell": {"a": 5.298, "c": 4.349}, "sites": [["Th", "1a", 0, 0, 0], ["Ir", "2c", "1/3", "2/3", 0], ["Ir", "3g", 0.5, 0, 0.5]], "relaxed_in": "r²SCAN", "starting_structure": "a measured one from the Crystallography Open Database"}, "values": {"plasma_frequency_eV": 4.91, "rms_fermi_velocity_1e5_m_per_s": 3.97, "resistivity_times_mean_free_path_1e-16_ohm_m2": 8.96, "lowest_plasma_frequency_eV": 4.38, "highest_plasma_frequency_eV": 5.83, "resistivity_times_mean_free_path_along_best_axis_1e-16_ohm_m2": 6.84, "resistivity_times_mean_free_path_along_worst_axis_1e-16_ohm_m2": 10.6}, "ground_state": {"method": "r²SCAN", "program": "dft", "energy_above_hull_meV_per_atom": 30, "magnetic_order": "none"}, "notes_on_the_results": {"notes": ["The plasma frequency is 4.38 eV in the ab plane and 5.83 along c, with a root mean square of 4.91. On their own k-mesh, these sums have 1.03 states per eV and atom at the Fermi level.", "The resistivity times λ is 10.6 × 10⁻¹⁶ Ω m² in the ab plane and 6.84 along c, with a harmonic mean of 8.96."]}, "run_times": {"this_property": ["r²SCAN single point with band energies, 6 runs (6 atoms, 576 k-points): from 11 s (bands at 72 k-points) to 28 s (bands at 320 k-points) on 4 vCPUs (AMD EPYC), summing to 2.2 min.", "r²SCAN single point with band energies, 4 runs (6 atoms, 576 k-points): from 9 s (bands at 363 k-points) to 15 s (bands at 1,024 k-points) on 16 vCPUs (AMD EPYC), summing to 51 s.", "BoltzTraP2, band interpolation and Boltzmann transport, 5 runs (6 atoms, 6 bands): from 5 s (72 irreducible k-points) to 55 s (2,508 irreducible k-points) on 4 vCPUs (AMD EPYC), summing to 85 s.", "Together these used 28 vCPU-minutes."]}}